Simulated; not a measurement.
{"step": "Al(CH3)2* + MoOCl4* → Al(CH3)2Cl* + MoOCl3*", "face": "Mo(110)", "about": "Part of a network of reactions for the thermal atomic layer deposition of Mo on itself. The slab was cut from the crystal at rev-vdW-DF2's lattice (a = 3.149 Å), and is 6.7 Å thick, with its lowest 50% of atoms held. In rev-vdW-DF2's tests of this slab with Cl, CO and an adatom, a finer k-mesh than the energies' moved an energy of adsorption by up to 0.03 eV (1.5%), a wider cell (where the site was the same) by 0.02 eV (0.8%), and more held layers by 0.02 eV (0.9%), where the percentages are of those energies' mean size. ", "method": "Plane-wave PAW DFT in our DFT code. rev-vdW-DF2 made the structures and vibrations, from starts that learned potentials proposed, and r²SCAN+rVV10, optB88-vdW and RPBE are single points on those structures. optB88-vdW is close kin to rev-vdW-DF2, so their agreement shows little, and RPBE has no dispersion, so it binds large fragments too weakly. A star marks what is adsorbed. Each fragment is alone in its cell on a clean face, where a film that grows is crowded and rough. Energies are electronic, with no zero-point energy unless they say so. The slab is Mo64, with its lowest 32 atoms held, in a cell of 1.12 nm² by 25 Å, with a dipole correction. Its k-mesh is 2×2 shifted for structures and 3×3 for energies, which are extrapolated from a Gaussian smearing of 0.2 eV. Each energy had a search for lower electronic states. rev-vdW-DF2's also tested for a magnet, and the other methods have spin only where it found one. Wavenumbers are with the slab held still, so by the reduced mass the stretch of a bond to one of its atoms is too low, by up to about half where that atom is much the lighter. Reactants and products are each at their lowest found, and apart, from runs that aren't among those timed here. For a metal complex that any cycle doses, a whole silane, H2, O2, O3 and N2O, that is only among the forms in which it lands from the gas. Atoms count as bonded within 1.22 times the sum of their covalent radii plus 0.1 Å, and hollows of different stacking aren't told apart.", "search": "The learned potential PET-MAD began 36 scans and 80 guesses with the bonds half made, and refined the lowest. Another learned potential climbed from 32 copies of the lowest tops. DFT tried 1 of the lowest paths, and a lower one may exist. Moves between sites and conformers are taken to be faster than the step. One calculator jumped between all these structures, which is the likely cause of any warning on its trajectory's energy.", "known_errors": ["Against 15 barriers of small molecules on Ru, Rh, Ir and NiAl, derived from measurements (three are those of functionals that match molecular beams, one of them RPBE), the mean absolute error was 0.41 eV (46% of the mean size) in rev-vdW-DF2, 0.50 (55%) in r²SCAN+rVV10, 0.35 (39%) in optB88-vdW and 0.16 (18%) in RPBE. On average rev-vdW-DF2 put the 7 from the gas 0.56 eV (77%) too low, the 5 splittings on the surface 0.29 eV (31%) too low and the 3 recombinations 0.28 eV (22%) too high. In rev-vdW-DF2, 29 differences between them of over 0.2 eV (0.87 on average) were 58% off, and 86% had the right sign. So rev-vdW-DF2 missed our pass mark (0.2 eV and 25%, with differences under 50% off and 85% right in sign). RPBE met it. Trends between faces are barely tested. No measured case had a halogen, a precursor or a large ligand, or was on Mo or a silicide.", "In all 26 whole reactions that were checked against tabulated enthalpies (of metal halides, carbonyls and RuO₄), all four methods put the way from the gaseous precursor to the film too far uphill, by a mean 1.6 to 1.9 eV a molecule (47% to 57% of the mean size). Their spread doesn't show this error, and how it's shared among the steps is unknown.", "A random 162 steps were searched again on PET-MAD alone, about three times as hard and from another seed. In rev-vdW-DF2 its top was over 0.1 eV lower (about 14% of a typical barrier) in 24, and that much higher in 11. Only 10 of the lower ones were converged saddles that lead to the products, and those were at most 0.5 eV lower.", "As a test of the program alone, VASP made r²SCAN+rVV10 single points on the same structures for 1099 steps of smaller fragments without spin. Its barriers differed from our DFT code's by a mean 0.004 eV (0.6% of their mean size), and by at most 0.03."], "outcome": "On the lowest proposed path DFT couldn't converge this step's saddle, so the barrier is only an estimate, which may be too high or too low. The top is no stationary point: DFT relaxed it with its reacting coordinates held where PET-MAD's path was highest, and with springs on any other bond within the adsorbate that was about to part. ", "reaction_energy_eV": {"rev-vdW-DF2": -0.63, "r²SCAN+rVV10": -0.69, "optB88-vdW": -0.65, "RPBE": -0.37, "range": "0.32 eV, 55% of their mean size (0.06 eV without RPBE)", "signs": "agree"}, "in_rev-vdW-DF2": {"apart": {"Al(CH3)2*": "Al to 4 Mo; C to 1 Mo", "MoOCl4*": "Mo to 4 Mo; Cl to 3 Mo (×2); Cl to 2 Mo; O to 3 Mo", "Al(CH3)2Cl*": "Al to 3 Mo; Cl to 1 Mo", "MoOCl3*": "Mo to 4 Mo; Cl to 3 Mo; Cl to 2 Mo (×2); O to 3 Mo"}, "at_the_top": {"bonds_to_the_slab_Å": {"Al1–Mo(s)": [2.76, 2.79, 2.85], "C6–Mo(s)": [2.48], "Mo10–Mo(s)": [2.41, 2.66, 3.03], "Cl11–Mo(s)": [2.57, 2.58], "Cl12–Mo(s)": [2.47, 2.55, 2.79], "Cl13–Mo(s)": [2.51], "O15–Mo(s)": [2.09, 2.09, 2.13]}, "own_bonds_Å": {"Al1–C2": 1.97, "Al1–C6": 2.07, "Mo10–Cl11": 2.62, "Mo10–Cl12": 2.87, "Mo10–Cl13": 2.38, "Mo10–Cl14": 2.45, "Mo10–O15": 2.42}, "bader_charge_e": -2.21, "bader_charges_e": {"Al1": 1.61, "C2": -0.69, "C6": -0.73, "Mo10": 0.97, "Cl11": -0.58, "Cl12": -0.6, "Cl13": -0.54, "Cl14": -0.62, "O15": -1.08}, "work_function_eV": {"clean": 4.84, "with_it": 4.74}, "d_band_centre_of_the_bonded_atoms_when_clean_eV": -0.21, "largest_move_of_a_slab_atom_Å": 0.21}}, "notes": ["Past the top further bonds part, to give Al(CH3)2Cl* + MoOCl* + 2 Cl*, so the path doesn't end at the equation's products, and any backward rate follows only from detailed balance."], "run_times": ["a search for a fragment's poses with the learned potential PET-MAD (73 atoms): 312 s on 16 vCPUs (Intel Xeon).", "a search for a step's saddles with the learned potential PET-MAD (79 atoms): 2,871 s on 16 vCPUs (AMD EPYC).", "rev-vdW-DF2 search for a saddle and its ends in our DFT code, with the learned potential PET-MAD choosing the steps (79 atoms): 5,326 s on 16 vCPUs (AMD EPYC).", "rev-vdW-DF2 relaxation of a slab in our DFT code (64 atoms): 29 s on 16 vCPUs (AMD EPYC).", "rev-vdW-DF2 single point on a slab in our DFT code, with a search for lower electronic states, 3 runs (64 to 79 atoms): 20 to 712 s each on 16 vCPUs (AMD EPYC, Intel Xeon).", "r²SCAN+rVV10 single point on a slab in our DFT code, with a search for lower electronic states, 2 runs (64 to 79 atoms): 166 to 373 s each on 16 vCPUs (AMD EPYC, Intel Xeon).", "optB88-vdW single point on a slab in our DFT code, with a search for lower electronic states, 2 runs (64 to 79 atoms): 41 to 76 s each on 16 vCPUs (AMD EPYC).", "RPBE single point on a slab in our DFT code, with a search for lower electronic states, 2 runs (64 to 79 atoms): 45 to 99 s each on 16 vCPUs (AMD EPYC, Intel Xeon).", "searches for saddles and their ends with a learned potential, and not DFT (79 atoms): 30 s on one shared H100.", "rev-vdW-DF2 force constants of an adsorbate by finite differences in our DFT code, 3 runs (79 atoms): 545 to 690 s each on 16 vCPUs (AMD EPYC, Intel Xeon)."]}